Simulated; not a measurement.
{"material": "amorphous Al₅₂Hf₃₈Si₁₀ oxynitride with 50% N", "nominal_atomic_percent": {"Al": 21.74, "Hf": 15.89, "N": 29.1, "O": 29.1, "Si": 4.18}, "how_its_cells_were_made": "The learned potential PET-MAD-S 1.6 cooled 6 melts of about 100 atoms (starting temperature 4300 to 4400 K) at 94 to 98 K/ps, with its pressure corrected to DFT's, to 45% of their starting temperature, and then to 300 K in a few ps. VASP, in r²SCAN+rVV10 without spin, then relaxed each glass's atoms and volume at 0 K. Springs kept the hot anions from pairing. So fast a quench leaves more disorder than a real glass has, and the composition may really crystallise or unmix.", "cell": "Number 2 of 6. One cell's values scatter about the glass's.", "atoms_in_the_cell": {"Al": 22, "Hf": 15, "N": 28, "O": 29, "Si": 4}, "structure": {"method": "A learned potential's quench, last relaxed in r²SCAN+rVV10 by our DFT code.", "cubic_cell_side_angstrom": 10.494, "positions_angstrom": {"Al": [[7.05, 3.77, 9.61], [9.56, 3.48, 6.19], [4.67, 10.25, 3.81], [7.22, 0.36, 10.12], [8.15, 9.25, 7.22], [2.75, 1.69, 1.85], [9.13, 5.29, 10.24], [0.16, 9.23, 8.28], [7.65, 3.54, 3.89], [2.66, 9.14, 1.49], [5.44, 2.02, 1.75], [2.81, 8.25, 3.78], [3.94, 6.6, 10.15], [6.52, 5.43, 1.84], [10.47, 2.14, 3.63], [6.8, 3.14, 6.83], [9.84, 6.38, 7.44], [4.74, 0.7, 6.66], [10.31, 6.1, 4.84], [2.51, 0.17, 8.55], [5.2, 8.31, 5.99], [5.41, 9.35, 9.04]], "Hf": [[7.54, 6.62, 5.08], [4.56, 2.49, 9.37], [6.22, 6.19, 7.94], [0.96, 7.06, 0.08], [10.44, 10.17, 1.02], [2.54, 6.52, 6.99], [9.76, 1.75, 8.84], [1.22, 4.17, 9.39], [10.1, 9.28, 3.98], [7.58, 0.77, 4.36], [6.0, 8.55, 2.0], [0.36, 4.43, 1.99], [4.96, 5.5, 4.8], [8.4, 2.43, 1.39], [1.96, 2.82, 6.64]], "N": [[9.3, 3.46, 2.97], [1.95, 9.07, 7.66], [1.28, 8.7, 2.72], [3.9, 2.92, 0.96], [0.11, 5.9, 9.06], [4.08, 8.84, 2.55], [6.89, 2.21, 2.82], [10.01, 3.53, 0.02], [5.71, 7.39, 4.43], [9.88, 6.21, 1.24], [3.55, 9.3, 5.12], [9.19, 7.25, 3.9], [2.87, 0.93, 6.75], [7.0, 7.71, 6.82], [6.22, 4.88, 6.36], [9.52, 0.64, 3.17], [8.0, 2.59, 5.49], [8.94, 0.82, 0.13], [0.24, 8.83, 10.09], [6.66, 5.02, 3.64], [2.77, 4.61, 5.94], [2.07, 5.0, 0.79], [0.87, 5.19, 3.76], [9.14, 5.3, 6.04], [7.28, 7.02, 1.66], [0.24, 3.27, 7.69], [3.63, 4.55, 3.27], [6.4, 2.02, 0.02]], "O": [[4.18, 1.11, 2.75], [2.88, 7.85, 0.29], [2.9, 6.69, 4.62], [9.14, 8.88, 1.94], [9.45, 8.08, 7.66], [4.45, 6.86, 6.76], [7.91, 2.88, 8.29], [6.06, 9.67, 0.3], [2.8, 3.11, 8.57], [6.46, 9.99, 3.17], [8.4, 9.75, 5.43], [4.76, 5.6, 1.03], [0.44, 2.62, 5.25], [2.06, 0.26, 1.09], [5.59, 0.65, 5.13], [5.43, 2.12, 7.44], [4.11, 0.35, 9.31], [1.34, 2.48, 2.52], [2.81, 5.97, 8.89], [0.91, 9.95, 5.3], [7.54, 4.35, 0.77], [9.51, 0.06, 7.77], [7.82, 5.47, 9.04], [4.99, 9.55, 7.29], [0.71, 6.82, 6.22], [1.07, 0.96, 9.21], [5.45, 4.31, 9.11], [7.1, 9.98, 8.58], [5.2, 7.53, 9.33]], "Si": [[2.4, 5.1, 4.3], [3.52, 4.51, 1.57], [8.87, 7.27, 2.16], [2.29, 9.88, 6.14]]}}, "density": {"method": "The volume that VASP's r²SCAN+rVV10 gave after the learned potential's quench.", "known_error": "It was 4% from the measured density (root mean square) in 45 oxide glasses and dense films.", "g_per_cm3": 6.09}, "thermal_conductivity": {"method": "Calculated by the harmonic theory of Allen and Feldman, in r²SCAN+rVV10 without spin, by our plane-wave PAW DFT code. That relaxed the cell's atoms again at its volume, to 0.003 eV/Å, and found its force constants by perturbation theory, at 500 eV and Γ. They were interpolated to 4×4×4 wavevectors, with the long-ranged forces of the Born charges. A mode's diffusivity sums its couplings to the others by the heat flux, and we gave that sum's delta function a Gaussian's standard deviation of 1.5 meV, which is four spacings of the lower half of the modes. The modes have Bose–Einstein statistics, and the structure is frozen at every temperature. Anharmonicity, the long free paths of sound waves, any electrons' heat and a film's interfaces are left out.", "known_error": "It usually reads low, and it failed its check on films. For about 55 bulk oxide glasses at room temperature, it gave a median 0.8 of the measured value, and 0.65 to 1.1 for eight in ten. About a quarter of those were measured as diffusivities, which we multiplied by our own heat capacities. For 19 oxide and nitride films the median was 0.8 too, but that range was 0.5 to 1.6, and it predicted the changes between one laboratory's films no better than assuming none. In–Zn and In–Ga–Zn oxides read 0.45 to 0.75, and no oxide of Hf or Zr could be checked. Other temperatures are nearly unchecked, and the cold values can be much lower still, as Si₃N₄'s was at 100 K.", "at_300_k_w_per_m_k": 0.838, "along_x_y_and_z_at_300_k_w_per_m_k": [0.844, 0.814, 0.857], "by_temperature_w_per_m_k": {"100 K": 0.331, "150 K": 0.504, "200 K": 0.646, "250 K": 0.755, "300 K": 0.838, "400 K": 0.948, "500 K": 1.01, "600 K": 1.05}}, "dielectric_response": {"method": "Perturbation theory in r²SCAN+rVV10 by our DFT code, on a shifted 2×2×2 mesh, with the ions' part from the harmonic modes at Γ. One soft mode can dominate that part in a cell.", "known_error": "These weren't themselves checked against measurements. In 356 oxide cells both constants were a median 2% above those of a method in VASP, whose static constant erred by about 25% against measured oxides. That one was 1.6 to 1.8 times too high for five of nine films with much La or Zr, and only 0.4 to 0.6 of the four highest measured constants, those of Nb₂O₅, SrTa₂O₆, LaLuO₃ and a bismuth borate.", "electronic_dielectric_constant": 4.47, "static_dielectric_constant": 16.1, "mean_born_charges_e": {"Al": 2.86, "Hf": 4.58, "N": -2.78, "O": -2.31, "Si": 3.29}}, "run_times": ["r²SCAN+rVV10 relaxation, perturbation theory with a field and Allen–Feldman sums in our DFT code (98 atoms): 512 s on 16 vCPUs (AMD EPYC)."]}